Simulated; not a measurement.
{"formula": "GdSn3", "space_group": "Pm-3m", "property": "plasma frequency and Fermi velocity", "method": {"name": "r²SCAN", "program": "The DFT code and BoltzTraP2 26.3.1", "known_error": "In our tests on 28 metals, its plasma frequencies missed the measured ones by 13% in the median and were mostly too high, most of all in the magnets Fe and FeSn, at 1.7 and 2.6 times the measured."}, "notes": ["BoltzTraP2 interpolated the bands from 1617 irreducible k-points. The sums over the Fermi surface are at 300 K, without spin–orbit coupling, averaged over magnetic domains. The plasma frequency is Drude's, unscreened. All electrons are taken to have one mean free path λ, which isn't calculated. Correlations that make electrons heavier are left out.", "These are the figures of the magnetic order that is given, and can change much with that order.", "The remaining notes are on the crystal's structure and ground state.", "r²SCAN puts grey tin, the reference for Sn, about 0.1 eV per atom too far below white tin, the metal (against the real difference in Mehl et al., arXiv:2010.07168). So a metal's formation energy can be about 0.1 eV too high for each Sn atom, as our fit to measured intermetallics also finds, with a wide scatter. That changes its energy above the hull only where elemental Sn is a competing phase.", "r²SCAN can choose the wrong magnetic order in a metal."], "structure": {"cell": {"a": 4.704}, "sites": [["Gd", "1a", 0, 0, 0], ["Sn", "3c", 0, 0.5, 0.5]], "relaxed_in": "r²SCAN", "starting_structure": "a measured one from the Crystallography Open Database"}, "values": {"plasma_frequency_eV": 6.64, "rms_fermi_velocity_1e5_m_per_s": 9.11, "resistivity_times_mean_free_path_1e-16_ohm_m2": 11.1}, "ground_state": {"method": "r²SCAN", "program": "dft", "energy_above_hull_meV_per_atom": 46, "magnetic_order": "antiferromagnetic"}, "notes_on_the_results": {"notes": ["On their own k-mesh, these sums have 0.53 states per eV and atom at the Fermi level."]}, "run_times": {"this_property": ["r²SCAN single point with band energies, 10 runs (8 atoms, 432 k-points, spin-polarised): from 14 s (bands at 50 k-points) to 41 s (bands at 809 k-points) on 16 vCPUs (AMD EPYC), summing to 4.7 min.", "BoltzTraP2, band interpolation and Boltzmann transport, 5 runs (8 atoms): from 13 s (12 bands, 50 irreducible k-points) to 35 s (14 bands, 1,617 irreducible k-points) on 4 vCPUs (AMD EPYC), summing to 1.9 min.", "Together these used 82 vCPU-minutes."]}}